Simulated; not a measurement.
{"formula": "Bi4Ge3O12", "space_group": "I-43d", "property": "the elastic constants, and the bulk, shear and Young's moduli, in a hybrid", "method": {"name": "small strains in a hybrid, starting from the crystal as relaxed in r²SCANh", "program": "dft", "run_in": "r²SCANh", "as_run": ["The DFT code strained the relaxed crystal in r²SCANh. Its stresses are corrected for a coarse k-mesh by runs of r²SCAN."], "in_general": "The crystal is strained slightly along each independent direction, in the hybrid that relaxed it and its own magnetic order. Each cell's atoms are relaxed on a coarse k-mesh, and r²SCAN's change of stress on a fine one corrects for that, except in a magnetic or correlated insulator, or where a strain nearly closes r²SCAN's gap. The moduli are Hill's means at 0 K. The DFT code relaxes the crystal and each strained cell's atoms, and gives the stresses. Our own scripts combine them and fit the constants."}, "notes": ["The DFT code strained the relaxed crystal in r²SCANh. Its stresses are corrected for a coarse k-mesh by runs of r²SCAN."], "structure": {"cell": {"a": 10.527}, "sites": [["Bi", "16c", 0.0871, 0.0871, 0.0871], ["Ge", "12a", 0.375, 0, 0.25], ["O", "48e", 0.0378, 0.1232, 0.681]], "relaxed_in": "r²SCANh", "starting_structure": "a measured one from the Crystallography Open Database"}, "values": {"bulk_modulus_in_GPa": 58, "shear_modulus_in_GPa": 46, "Young's_modulus_in_GPa": 110}, "notes_on_the_results": {"notes": ["Elastic constants in GPa (atoms relaxed under strains of about 1%): C₁₁ = 122, C₁₂ = 25.9, C₄₄ = 45.3.", "A polycrystal, by Hill's mean: bulk modulus 58.0 GPa, shear modulus 46.4 GPa, Young's modulus 110 GPa, Poisson's ratio 0.18.", "Held at the hybrid's lattice and not its own, and with its atoms relaxed, r²SCAN gives a bulk modulus of 59.1 GPa and a shear modulus of 45.7 GPa."]}, "run_times": {"this_calculation": ["r²SCAN relaxation in a fixed cell for the elastic constants, 3 runs (38 atoms, 32 k-points): from 78 s to 1.8 min (both of those: 6 steps) on 16 vCPUs (AMD EPYC), summing to 4.4 min.", "r²SCANh relaxation in a fixed cell for the elastic constants, 2 runs (38 atoms, 2×2×2 k-mesh): 4.9 min (3 steps) and 4.9 min (4 steps) on 16 vCPUs (AMD EPYC).", "r²SCAN single point for the elastic constants, 4 runs (38 atoms): from 25 s (2×2×2 k-mesh) to 62 s (32 k-points) on 4 vCPUs (Intel Xeon), summing to 2.9 min.", "Together these used 4.0 vCPU-hours."]}}